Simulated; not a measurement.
{"formula": "CaTe2", "space_group": "Pa-3", "property": "point defect", "of": {"defect": "F on Te's site"}, "method": {"name": "r²SCAN+rVV10 supercell at one k-point, searched from several starting structures in PBEsol, corrected for its size, and set against HSE06's band edges", "program": "VASP 6.6.1, with our DFT code for the band edges and the permittivity, and pydefect 0.10.1 for the correction"}, "notes": ["Charges from +1 to −1 were calculated, in a supercell of 48 atoms whose images lie 13.0 Å apart. There, at one mean-value k-point, away from Γ, VASP relaxed twelve defect structures with PBEsol, and then, with r²SCAN+rVV10, the best at each charge that the defect held. A relaxation stops, often at its first step in the second functional, once it is predicted to gain under 4 meV more in the first or 8 meV in the second, and that gain is counted. One that runs out of steps may have up to 50 meV left. The size correction (after Kumagai and Oba) uses a static permittivity of 8.9.", "The remaining notes are on the crystal's structure and ground state.", "The gap in r²SCAN+rVV10 is typically 20 to 30% too narrow, by our tests.", "With spin–orbit coupling a gap in r²SCAN+rVV10 is usually too narrow, so it needn't be nearer the real one than the gap without."], "caution": "Some of these results are doubtful; see the notes after them.", "values": {"host_band_gap_eV": 2.59, "stable_charges": [1, -1], "transition_levels": [{"charges": "+1/-1", "above_valence_band_eV": 0.56, "below_conduction_band_eV": 2.03}], "formation_energy_with_fermi_level_at_valence_band_top_eV": {"+1": 1.09, "0": 2.04, "-1": 2.21}, "formation_energy_with_fermi_level_in_mid_gap_eV": 0.91, "growth_for_these_energies": {"favours_the_defect": "most", "chemical_potentials_from_elements_at_0_K_eV": {"F": -4.51, "Te": 0.0}, "in_equilibrium_with": ["the phases into which the crystal would decompose, in its place", "elemental Te", "solid CaTe from the Materials Project", "solid CaF₂ from the Materials Project"]}, "capture_of_a_carrier": {"charge_before": 1, "captures": "electron", "zero_phonon_line_eV": 1.64, "relaxation_energy_eV": 1.23, "mean_phonon_energy_meV": 9, "huang_rhys_factor": 131.6, "classical_barrier_to_nonradiative_capture_eV": 0.03, "emission_peak_if_radiative_eV": null, "emission_width_at_300_K_eV": null}}, "structure": {"cell": {"a": 7.522}, "sites": [["Ca", "4a", 0, 0, 0], ["Te", "8c", 0.3937, 0.3937, 0.3937]], "relaxed_in": "r²SCAN+rVV10", "starting_structure": "a guess, made by putting other elements into another crystal's structure, and relaxing or resizing it with learned potentials"}, "ground_state": {"method": "r²SCAN+rVV10", "program": "our DFT code", "energy_above_hull_meV_per_atom": 86, "magnetic_order": "none"}, "notes_on_the_results": {"notes": ["Aligned by the mean electrostatic potential, HSE06's valence-band top lies 0.31 eV below r²SCAN+rVV10's, and its conduction-band bottom 0.26 eV above r²SCAN+rVV10's, whose gap is 2.02 eV with the supercell's settings. These values leave out spin–orbit coupling, which narrows the ground state's gap by 0.12 eV. Unless it is said below, a deep level stays put while those edges move, so its depth changes by that edge's shift.", "The level (+1/−1) takes more than one electron at once (negative U), and there the charge 0 lies 0.39 eV higher.", "At a charge of +1, it has 2 Ca at 2.16 Å, where Te had 1 Te at 2.77 Å and 3 Ca at 3.17 Å (of which 1 Ca is now 4.41 Å away and 1 Te is now 3.62 Å away), and lies 0.9 Å off the site, and one Te atom has moved 1.1 Å towards the defect's site. At a charge of −1, it has 3 Ca at 2.32 Å, where Te had 1 Te at 2.77 Å and 3 Ca at 3.17 Å (of which 1 Te is now 3.24 Å away), and lies 1.0 Å off the site, and 3 Ca atoms have moved 0.8 Å towards the defect's site.", "These energies put the crystal 86 meV per atom above its competing phases of other formulas, so it is taken as level with them, which narrows the chemical potentials' range or fixes them.", "At a charge of +1 the defect can capture an electron from the conduction-band bottom, which frees 1.64 eV. The atoms then move, by 22.1 amu^½ Å in mass-weighted distance, and give 1.23 eV to phonons, so the emission peaks at 0.41 eV. Of that relaxation, 0.06 eV is the correction for the cell's size, mostly for the ions' polarisation beyond it. The motion and its forces are only those within the cell. By the forces that set off that motion, the phonons' mean energy is 9 meV, and so the Huang–Rhys factor is 132. That makes the band 0.25 eV wide at half its height in the cold, and 0.60 eV at 300 K. The two states' parabolas cross 0.03 eV up, which is the classical barrier to capture without light. Any error in HSE06's gap passes into these energies. This capture is at the level (+1/0), 0.95 eV above the valence-band top and 1.64 eV below the conduction-band bottom. That isn't among the levels above, since the state at a charge of 0 misses being stable by 0.39 eV where it comes nearest. In that state, with one unpaired electron and 66% of the atoms' spin on one Te, it has 3 Ca at 2.39 Å, where Te had 1 Te at 2.77 Å and 3 Ca at 3.17 Å (of which 1 Te is now 3.47 Å away), and lies 0.6 Å off the site, and 3 Ca atoms have moved 0.7 Å towards the defect's site. Stiff modes rule the phonons' mean energy, so the Huang–Rhys factor is a lower bound. By these energies so much of what the capture frees goes to phonons that it would hardly give light, so its peak and width are only for information. The electron is taken from its band's edge, though by this method it first traps itself in this crystal, by 0.52 eV, which would lower the zero-phonon line by as much. In our tests in GaN, this method's emission peaks were 0.15 to 0.9 eV too low.", "F₂ is taken as no richer than at 1000 K and 1 bar, and all else is at 0 K. With the Fermi level less than 0.38 eV below the conduction-band bottom its energy is below zero, so it would form until it had pushed the Fermi level back. No growth is in equilibrium with so unstable a crystal. Its own atoms' chemical potentials are on average 0.09 eV higher than those that are used, and one element's may be many times that, which would shift the formation energies, but not the levels.", "Only the nearest neighbours are listed, so longer bonds may be left out. HSE06 often makes so wide a gap too narrow, by a few tenths of an eV or, in the widest, by over 2 eV, so levels may lie further from one edge or both than is given, and one just inside the true gap may be missed. The edges' error also passes into the formation energies of charged states, and of those with a shallow or localised carrier.", "The remaining notes are on the crystal's structure and ground state.", "Another structure of this formula, one built by analogy with a form of BaTe₂, in space group I4/mcm, lies 40 meV per atom below the crystal."], "on_the_method": {"known_error": "Twenty donors' levels were 0.15 eV from measured ones on average, but the seven deeper than 0.1 eV were 0.4 off and the worst 1.4; formation energies were 0.5 eV off for Schottky and Frenkel pairs, nearly all in halides, and a like calculation of neutral oxygen vacancies was 0.8 eV off."}}, "run_times": {"this_property": ["Our DFT code, r²SCAN single point, 2 runs (12 atoms): 3 s (3×3×3 k-mesh) and 4 s (5×5×5 k-mesh) on 4 vCPUs (AMD EPYC).", "Our DFT code, r²SCAN single point with band energies, 4 runs (12 atoms): from 5 s (3×3×3 k-mesh, bands at 17 k-points) to 7 s (54 k-points, bands at 4 k-points) on 4 vCPUs, summing to 25 s.", "Our DFT code, HSE06 single point with band energies (12 atoms, 3×3×3 k-mesh, bands at 3 k-points): 71 s on 16 vCPUs (Intel Xeon).", "Our DFT code, r²SCAN DFPT Γ-point phonons, permittivity and Born charges with their ground state (12 atoms, 32 k-points, further k-points of its own for the field's response): 58 s on 16 vCPUs (Intel Xeon).", "pydefect, finite-size charge corrections, 11 runs: 1 to 3 s each on 4 vCPUs (AMD EPYC), summing to 20 s.", "Its runs, timed or not, include those on the perfect crystal, and any on an element, but not those behind its hull of competing phases."]}}